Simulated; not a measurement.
{"formula": "Bi12SiO20", "space_group": "I23", "property": "large polarons", "method": {"name": "r²SCAN, by Fröhlich's model and Feynman's solution of it, from the band masses, the Born charges and the vibrations at Γ", "program": "dft", "known_error": "In our tests on six simple semiconductors and halides, the electrons' coupling lay within 20% of the value that follows from measurements in five (listed by Devreese, arXiv:cond-mat/0004497) and was half of it in CuCl (whose measured phonon we took from memory), and holes, edges of d or f bands and compounds of Pb, Bi or Po weren't tested."}, "notes": ["Spin–orbit coupling is left out. Where an edge is made of the levels of Bi, other than s levels, it can change that carrier's mass severalfold, and the other values change with the mass.", "Masses are in electron masses, at the polar phonons' energy from each band edge, and α is the Fröhlich coupling. The model leaves out short-range forces, which can trap a carrier whatever its α.", "Here k is in the reciprocal vectors of the cell that is given.", "The remaining notes are on the crystal's structure and ground state.", "A crystal with this formula and space group has been made, but this one began from another, predicted structure, and needn't have the same arrangement of atoms.", "With spin–orbit coupling a gap in r²SCAN is usually too narrow, so it needn't be nearer the real one than the gap without."], "caution": "The crystal's structure or ground state is in some doubt; see the notes after the results.", "structure": {"cell": {"a": 10.3}, "sites": [["Bi", "24f", 0.05, 0.1791, 0.3258], ["Si", "2a", 0, 0, 0], ["O", "8c", 0.092, 0.092, 0.092], ["O", "8c", 0.2388, 0.2388, 0.2388], ["O", "24f", 0.0081, 0.3665, 0.2525]], "relaxed_in": "r²SCAN", "starting_structure": "a calculated one from the Open Quantum Materials Database"}, "values": {"electron_frohlich_coupling": 2.95, "electron_polaron_binding_meV": 115, "electron_polaron_mass_m_e": 1.4, "hole_frohlich_coupling": 6.54, "hole_polaron_binding_meV": null, "hole_polaron_mass_m_e": null, "mean_longitudinal_polar_phonon_meV": 37}, "ground_state": {"method": "r²SCAN", "program": "dft", "energy_above_hull_meV_per_atom": 16, "magnetic_order": "none"}, "notes_on_the_results": {"notes": ["ε∞ is 5.24 and ε₀ is 51.4, and 1/ε∞ − 1/ε₀, as a mean over directions, is 0.172. The longitudinal polar modes that screen most lie between 6 and 74 meV. One mean stands for them only roughly.", "Electrons, at a point near k = (0.67, 0, 0): the conductivity mass is 0.73, and α uses ⟨√m⟩² = 0.67. Summed over the polar modes, α is 2.95, and with a mean phonon of 37 meV the length √(ħ/2mω) is 12.3 Å. The polaron is bound by 115 meV, and its mass is 1.4.", "Holes, at a point near k = (0.13, 0, 0): the conductivity mass is 3.1, and α uses ⟨√m⟩² = 3.3, over 2 bands. Summed over the polar modes, α is 6.54, and with a mean phonon of 37 meV the length √(ħ/2mω) is 5.6 Å. The polaron is bound by 279 meV, and its mass is 32. The bands' mixing, which is left out, would make the polaron heavier. The polaron's binding and mass count as no value, since so strongly coupled a carrier may well trap itself and hop, which a large polaron's model doesn't describe.", "Each band within 0.12 eV of an edge is calculated out to 0.4 Å⁻¹ from it, and interpolated smoothly between the calculated directions. The conductivity mass is from the carriers' mean squared speed in those bands, by Boltzmann's weights. Their kT is set to two fifths of the phonons' energy, so that a parabolic band's current would be carried at that energy.", "For the coupling and the range of masses, a band is taken as a parabola in each direction, which understates α and the polaron's mass where it flattens further out. Where it doesn't reach the phonons' energy, the parabola is fitted where it comes nearest to that, and is rough. In the coupling, a split-off band counts by its Boltzmann factor at 300 K, or is left out if it's over 0.04 eV away and flat in some direction. A polaron's mass is the conductivity mass times the factor that Feynman's whole solution gives for the ellipsoid that best fits its band.", "The remaining notes are on the crystal's structure and ground state.", "The crystal lies 16 meV per atom above another structure of this formula, a measured one (COD 1533225) in space group I23 too but with its atoms arranged differently.", "The ground state's band edges weren't searched for again with spin–orbit coupling, so its gap with that may be too wide.", "Without spin–orbit coupling, a wide gap in r²SCAN of an oxide of Bi is typically within about 10% of the measured edge of absorption."]}, "run_times": {"this_property": ["r²SCAN DFPT Γ-point phonons, permittivity and Born charges with their ground state (33 atoms, 3×3×3 k-mesh, further k-points of its own for the field's response): 2.9 min on 16 vCPUs (Intel Xeon).", "r²SCAN single point with band energies, 2 runs (33 atoms, 3×3×3 k-mesh): 54 s (bands at 99 k-points) and 80 s (bands at 98 k-points) on 16 vCPUs.", "r²SCAN single point with band energies (33 atoms, 3×3×3 k-mesh, bands at 1 k-point): 22 s on 4 vCPUs (Intel Xeon).", "Together these used 84 vCPU-minutes."]}}